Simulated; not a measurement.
{"formula": "YAg6In6", "space_group": "Immm", "property": "orbital make-up of the electronic states", "method": {"name": "r²SCAN, with Löwdin's projections of the states", "program": "our DFT code", "known_error": "In our tests on 61 crystals, our DFT code and VASP agreed within 0.05 eV on a centre and 1 point on a share nine times in ten, but another choice of orbitals often changes a share by 10 to 60% of itself, and typically moves a centre by 0.1 eV, or by 0.3 for an early metal's d and 0.7 for a metal's p."}, "notes": ["Our DFT code projects the states on free atoms' orbitals, made orthogonal by Löwdin's method, and our own script averages over energy, so counts and shares are approximate.", "A shell's centre is the mean energy of the middle 80% of its filled states, over all its element's atoms, and its marks are the means around their 10% and 90% points. Its count includes its share of the bonds, so a formally empty shell has one too.", "Energies are from the Fermi level, and states are counted down to −12 eV, or −17 for Y 4d, In 5s and In 5p. A shell may have gaps between its marks, so its centre is a mean and needn't be a level. Weight in a distant band can pull a mark far out, and the centre too.", "Densities of states are of both spins, and are converged to about 5%, except beside narrow peaks and in dips. Those at the Fermi level are averaged over about 0.1 eV, so beside a steep edge they take in its tail.", "The rest of the states lies in shells that aren't named, such as most elements' outer s, or in no orbital, as between the atoms. Most metals' empty p shells aren't projected on, so their neighbours' counts and shares take in part of that weight.", "The d shell of Y is wide enough to take in part of the neighbours' states, so its weight in the filled states and at the Fermi level can be too high.", "These states are calculated without spin–orbit coupling, which would split In 5p."], "structure": {"cell": {"a": 5.782, "b": 9.569, "c": 9.771}, "sites": [["Y", "2a", 0, 0, 0], ["Ag", "4h", 0, 0.2618, 0.5], ["Ag", "8k", 0.25, 0.25, 0.25], ["In", "4g", 0, 0.3458, 0], ["In", "4i", 0, 0, 0.3416], ["In", "4j", 0.5, 0, 0.1787]], "relaxed_in": "r²SCAN", "starting_structure": "a calculated one from the Alexandria database"}, "values": {"filled_shells": {"Y 4d": {"electrons_per_atom": 2.2, "centre_eV": -1.9, "lower_mark_eV": -6.1, "upper_mark_eV": -0.3}, "Ag 4d": {"electrons_per_atom": 9.8, "centre_eV": -5.32, "lower_mark_eV": -6.5, "upper_mark_eV": -4.2}, "In 5s": {"electrons_per_atom": 1.2, "centre_eV": -5.71, "lower_mark_eV": -8.6, "upper_mark_eV": -1.7}, "In 5p": {"electrons_per_atom": 2.3, "centre_eV": -3.2, "lower_mark_eV": -7.2, "upper_mark_eV": -0.6}}, "states_at_the_fermi_level_per_eV_per_atom": 0.29, "mean_states_per_eV_per_atom_in_ranges_from_the_fermi_level": {"−1.5 to 0 eV": 0.37, "−0.3 to 0 eV": 0.33, "0 to 0.3 eV": 0.28, "0 to 1.5 eV": 0.29}, "shares_at_the_fermi_level_percent": {"In 5p": 48, "Y 4d": 21, "In 5s": 12, "Ag 4d": 7, "the rest": 11}, "states_at_the_fermi_level_per_eV_per_atom_of_its_element": {"Y 4d": 0.8, "Ag 4d": 0.046, "In 5s": 0.077, "In 5p": 0.3}}, "ground_state": {"method": "r²SCAN", "program": "our DFT code", "energy_above_hull_meV_per_atom": 1, "magnetic_order": "none"}, "notes_on_the_results": {"notes": ["Within 1.5 eV of the Fermi level the density of states, per eV and atom and averaged over about 0.1 eV, is highest (0.43) at −0.80 eV. Within 1.5 eV of the Fermi level it is lowest (0.27) at +0.40 eV."]}, "run_times": {"this_property": ["Our DFT code, r²SCAN single point with density of states (13 atoms, 7×7×7 k-mesh, 13×13×13 k-mesh for the density of states): 61 s on 16 vCPUs (AMD EPYC)."]}}